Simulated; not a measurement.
{"formula": "Y3MgNi", "space_group": "P2_1/m", "property": "plasma frequency and Fermi velocity", "method": {"name": "r²SCAN", "program": "The DFT code and BoltzTraP2 26.3.1", "known_error": "In our tests on 28 metals, its plasma frequencies missed the measured ones by 13% in the median and were mostly too high, most of all in the magnets Fe and FeSn, at 1.7 and 2.6 times the measured."}, "notes": ["BoltzTraP2 interpolated the bands from 804 irreducible k-points. The sums over the Fermi surface are at 300 K, without spin–orbit coupling. The plasma frequency is Drude's, unscreened. All electrons are taken to have one mean free path λ, which isn't calculated. Correlations that make electrons heavier are left out.", "These are the figures of the magnetic order that is given, and can change much with that order.", "The remaining notes are on the crystal's structure and ground state.", "r²SCAN can give a metal moments that are too large, or that the real one lacks, and can choose the wrong order."], "values": {"plasma_frequency_eV": 1.62, "rms_fermi_velocity_1e5_m_per_s": 2.08, "resistivity_times_mean_free_path_1e-16_ohm_m2": 43.1, "lowest_plasma_frequency_eV": 1.22, "highest_plasma_frequency_eV": 1.94, "resistivity_times_mean_free_path_along_best_axis_1e-16_ohm_m2": 34.1, "resistivity_times_mean_free_path_along_worst_axis_1e-16_ohm_m2": 67.3}, "structure": {"cell": {"a": 8.658, "b": 3.721, "c": 9.135, "beta": 114.47}, "sites": [["Y", "2e", 0.0025, 0.25, 0.1739], ["Y", "2e", 0.6399, 0.25, 0.7732], ["Y", "2e", 0.7724, 0.25, 0.4491], ["Mg", "2e", 0.3374, 0.25, 0.9066], ["Ni", "2e", 0.3895, 0.25, 0.446]], "relaxed_in": "r²SCAN", "starting_structure": "a calculated one from the Alexandria database"}, "ground_state": {"method": "r²SCAN", "program": "dft", "energy_above_hull_meV_per_atom": 66, "magnetic_order": "antiferromagnetic"}, "notes_on_the_results": {"notes": ["The plasma frequency is 1.94 eV along b, 1.62 at 2° from the normal to the ab plane and 1.22 at 2° from a, with a root mean square of 1.62. On their own k-mesh, these sums have 0.62 states per eV and atom at the Fermi level.", "The resistivity times λ is 34.1 × 10⁻¹⁶ Ω m² along b, 39.3 at 3° from the normal to the ab plane and 67.3 at 3° from a, with a harmonic mean of 43.1."]}, "run_times": {"this_property": ["r²SCAN single point with band energies, 8 runs (20 atoms, 198 k-points, spin-polarised): from 1.8 min (bands at 294 k-points) to 3.0 min (bands at 320 k-points) on 16 vCPUs (AMD EPYC), summing to 19 min.", "BoltzTraP2, band interpolation and Boltzmann transport, 4 runs (20 atoms, 24 bands): from 4 s (44 irreducible k-points) to 8 s (804 irreducible k-points) on 4 vCPUs (AMD EPYC), summing to 20 s.", "Together these used 5.1 vCPU-hours."]}}